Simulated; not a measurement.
{"formula": "BiSbSe3", "space_group": "Pnma", "property": "lattice thermal conductivity", "of": {"temperature_K": 300}, "method": {"name": "the phonons' Boltzmann equation with three-phonon, four-phonon and isotope scattering, and wave-like tunnelling between branches, on forces from r²SCAN+rVV10", "program": "The DFT code, phono3py 4.13 and FourPhonon 1.3, with our own scripts for the force constants", "known_error": "In our test of r²SCAN near 300 K on 7 crystals with such strongly damped phonons, it was typically a factor of 1.4 from the measured value, and mostly too low."}, "notes": ["Bi and Sb are ordered here on sites with like surroundings, over which a real sample may mix them at random. The conductivity is the ordered model's. Scattering by disorder is left out, so the disordered alloy's may be several times lower, above all where it mixes unlike masses.", "The conductivity is a mean over directions, for the perfect lattice as it is at 0 K, whether or not that survives to this temperature.", "The force constants were fitted to the forces in 70 randomly displaced supercells, with Born charges found by perturbation theory with r²SCAN.", "The strongest bonds set the cubic forces' share, which says little of a loosely held atom.", "The carriers' medians are weighted by the heat that each mode carries, and that of the free path needn't be the product of the other two. These medians follow whichever modes still carry the heat, so more scattering can raise them.", "The carriers' speed along a direction is only its part that way, and the figures that name no direction are of the mean.", "Branches are counted from the lowest at each wavevector.", "The phonons' mesh has 325 wavevectors, and a listed mode's share of the heat is that of all its equivalent wavevectors together. The modes nearest Γ also stand for the longer waves that the mesh misses, so their shares, and those of the lowest frequencies, depend on the mesh.", "Tunnelling between branches is in the conductivity, and is left out of the shares of the heat and of the medians.", "The grains' walls are taken to scatter every phonon. The values by axis within one grain have the bulk crystal's tunnelling.", "An element's sites are numbered in the order in which the structure lists them.", "Wavevectors q are in the reciprocal axes of the conventional cell.", "The vibrations are calculated without spin–orbit coupling, which can shift them with such heavy atoms.", "The remaining notes are on the crystal's structure and ground state.", "The ground state's band edges weren't searched for again with spin–orbit coupling, so its gap with that may be too wide. The ground state's two gaps alone don't show whether spin–orbit coupling has inverted the bands.", "Without spin–orbit coupling, the gap in r²SCAN+rVV10 of a compound of Pb, Bi or Po can be far wider than the real one, as it is in PbTe and Bi₂Te₃.", "With spin–orbit coupling a gap in r²SCAN+rVV10 is usually too narrow, unless the bands are inverted, so it needn't be nearer the real one than the gap without."], "caution": "Some of these results are doubtful; see the notes after them.", "structure": {"cell": {"a": 10.868, "b": 4.076, "c": 13.413}, "sites": [["Bi", "4c", 0.163, 0.25, 0.0378], ["Sb", "4c", 0.0363, 0.25, 0.6367], ["Se", "4c", 0.1457, 0.25, 0.4605], ["Se", "4c", 0.3183, 0.25, 0.2102], ["Se", "4c", 0.4741, 0.25, 0.6293]], "relaxed_in": "r²SCAN+rVV10", "starting_structure": "a calculated one from the Alexandria database"}, "values": {"conductivity_W_per_m_K": 1.1, "conductivity_by_axis_W_per_m_K": {"a": 0.78, "b": 2.1, "c": 0.38}, "isotopically_pure_conductivity_W_per_m_K": 1.1, "conductivity_in_100_nm_grains_W_per_m_K": 0.89, "conductivity_by_axis_within_one_100_nm_grain_W_per_m_K": {"a": 0.63, "b": 1.7, "c": 0.32}, "frequency_below_which_heat_is_carried_in_100_nm_grains_cm-1": {"50%": 27, "90%": 99}, "percent_of_heat_by_the_lowest_three_branches_in_100_nm_grains": 44, "lattice_thermal_diffusivity_mm2_per_s": 0.81, "isochoric_heat_capacity_MJ_per_m3_K": 1.36, "heat_carriers": {"median_free_path_nm": 20, "median_speed_km_per_s": 1.4, "median_lifetime_ps": 13, "percent_of_heat_capacity_that_carries_half_the_heat": 1.5}, "heat_carriers_along_the_best_direction": {"median_speed_km_per_s": 1.3, "median_lifetime_ps": 12, "percent_of_heat_capacity_that_carries_half_the_heat": 1.2}, "heat_carriers_along_the_worst_direction": {"median_speed_km_per_s": 0.73, "median_lifetime_ps": 17, "percent_of_heat_capacity_that_carries_half_the_heat": 0.36}, "frequency_below_which_heat_is_carried_cm-1": {"50%": 24, "90%": 84}, "percent_of_heat_by_frequency_cm-1": {"0 to 20": 35, "20 to 40": 40, "40 to 60": 9, "60 to 80": 5, "80 to 100": 3, "100 to 120": 4, "over 120": 4}, "percent_of_heat_by_branch": {"1": 18, "2": 21, "3": 10, "4": 11, "5": 10, "6": 4, "7 to 60": 26}, "modes_that_carry_the_most_heat": [{"branch": 4, "at": "q = (0, 1/13, 0)", "equivalent_wavevectors": 2, "frequency_cm-1": 21, "speed_km_per_s": 3.2, "lifetime_ps": 37, "percent_of_heat": 3.7}, {"branch": 5, "at": "q = (0, 1/13, 1/5)", "equivalent_wavevectors": 4, "frequency_cm-1": 22, "speed_km_per_s": 2.9, "lifetime_ps": 22, "percent_of_heat": 2.9}, {"branch": 2, "at": "q = (0, 1/13, 0)", "equivalent_wavevectors": 2, "frequency_cm-1": 11, "speed_km_per_s": 1.9, "lifetime_ps": 62, "percent_of_heat": 2.3}, {"branch": 2, "at": "q = (0, 1/13, 1/5)", "equivalent_wavevectors": 4, "frequency_cm-1": 12, "speed_km_per_s": 1.8, "lifetime_ps": 47, "percent_of_heat": 2.3}, {"branch": 2, "at": "q = (1/5, 0, 0)", "equivalent_wavevectors": 2, "frequency_cm-1": 10, "speed_km_per_s": 1.6, "lifetime_ps": 79, "percent_of_heat": 2.0}, {"branch": 2, "at": "q = (1/5, 0, 1/5)", "equivalent_wavevectors": 4, "frequency_cm-1": 11, "speed_km_per_s": 1.5, "lifetime_ps": 54, "percent_of_heat": 1.9}, {"branch": 2, "at": "q = (1/5, 1/13, 0)", "equivalent_wavevectors": 4, "frequency_cm-1": 12, "speed_km_per_s": 1.4, "lifetime_ps": 59, "percent_of_heat": 1.7}, {"branch": 1, "at": "q = (1/5, 1/13, 1/5)", "equivalent_wavevectors": 8, "frequency_cm-1": 10, "speed_km_per_s": 1.4, "lifetime_ps": 31, "percent_of_heat": 1.6}], "heat_capacity_weighted_anharmonic_linewidth_percent_of_frequency": 4.3, "cubic_forces_at_classical_thermal_displacements_percent_of_harmonic": 20, "four_phonon_percent_of_heat_carrying_phonons_scattering": 7, "tunnelling_percent_of_conductivity": 16}, "measured": ["Measured on BiSbSe3 (alloy, Pnma): thermal conductivity 0.6 W/(m K) (300 K)."], "ground_state": {"method": "r²SCAN+rVV10", "program": "dft", "energy_above_hull_meV_per_atom": 13, "magnetic_order": "none"}, "notes_on_the_results": {"notes": ["The conductivity would be 7% higher without four-phonon scattering, and 3% lower in the relaxation-time approximation.", "Our own correction for the longest sound waves, which phono3py's mesh samples poorly, gives 10% of the conductivity.", "Tunnelling isn't calculated again for the mean values without four-phonon scattering, with one isotope of each element and in grains, but is held at 0.18 W/(m K).", "By the fitted force constants, the lowest optical mode at Γ is 17 cm⁻¹, moving the atoms mostly along b, with 43% of its kinetic energy on Bi, 36% on Se (12% on Se3 and 12% on Se2) and 21% on Sb; and the lowest mode of the waves that double the cell, at q = (0, 0, 1/2), is 11 cm⁻¹, moving the atoms mostly along b, with 39% of its kinetic energy on Bi, 39% on Se (13% on Se2 and 13% on Se3) and 22% on Sb. Under 40 cm⁻¹ the fit can be off by tens of cm⁻¹, and can hide a weak instability.", "At 300 K its phonons are strongly damped. Heat then also shifts their frequencies, which is left out, and can change the value by a third or more.", "A separate calculation of its harmonic spectrum, by frozen waves, found no imaginary mode at its own wavevectors.", "The remaining notes are on the crystal's structure and ground state.", "Another structure of this formula, one from the Materials Project in space group Pnma too but with its atoms arranged differently, lies 8 meV per atom below the crystal."]}, "run_times": {"this_property": ["Drawing of randomly displaced supercells: 2 s on 4 vCPUs (AMD EPYC).", "r²SCAN+rVV10 single point, 74 runs: from 15 s (60 atoms, 4 k-points) to 1.7 min (100 atoms, 12 k-points) on 16 vCPUs, summing to 46 min.", "r²SCAN DFPT permittivity and Born charges with their ground state (20 atoms, 48 k-points, 144-point k-mesh for the density and further k-points of its own for the field's response): 6.6 min on 16 vCPUs (AMD EPYC).", "phono3py and FourPhonon, phonon Boltzmann transport with three-phonon scattering and randomly sampled four-phonon processes, after a fit of force constants to given forces (20 atoms, 325 three-phonon q-points): 3.6 min on 16 vCPUs (AMD EPYC).", "Together these used 15 vCPU-hours."]}}